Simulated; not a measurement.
{"formula": "MgPd3Al2", "space_group": "P4/mmm", "property": "orbital make-up of the electronic states", "method": {"name": "r²SCAN, with Löwdin's projections of the states", "program": "our DFT code", "known_error": "In our tests on 61 crystals, our DFT code and VASP agreed within 0.05 eV on a centre and 1 point on a share nine times in ten, but another choice of orbitals often changes a share by 10 to 60% of itself, and typically moves a centre by 0.1 eV, or by 0.3 for an early metal's d and 0.7 for a metal's p."}, "notes": ["Our DFT code projects the states on free atoms' orbitals, made orthogonal by Löwdin's method, and our own script averages over energy, so counts and shares are approximate.", "A shell's centre is the mean energy of the middle 80% of its filled states, over all its element's atoms, and its marks are the means around their 10% and 90% points. Its count includes its share of the bonds, so a formally empty shell has one too.", "Energies are from the Fermi level, and states are counted down to −12 eV, or −17 for Al 3p. A shell may have gaps between its marks, so its centre is a mean and needn't be a level. Weight in a distant band can pull a mark far out, and the centre too.", "Densities of states are of both spins, and are converged to about 5%, except beside narrow peaks and in dips. Those at the Fermi level are averaged over about 0.1 eV, so beside a steep edge they take in its tail.", "The rest of the states lies in shells that aren't named, such as most elements' outer s, or in no orbital, as between the atoms. Most metals' empty p shells aren't projected on, so their neighbours' counts and shares take in part of that weight."], "structure": {"cell": {"a": 3.039, "c": 9.612}, "sites": [["Mg", "1a", 0, 0, 0], ["Pd", "1d", 0.5, 0.5, 0.5], ["Pd", "2h", 0.5, 0.5, 0.189], ["Al", "2g", 0, 0, 0.3375]], "relaxed_in": "r²SCAN", "starting_structure": "a calculated one from the Alexandria database"}, "values": {"filled_shells": {"Pd 4d": {"electrons_per_atom": 9.4, "centre_eV": -3.84, "lower_mark_eV": -5.6, "upper_mark_eV": -2.3}, "Al 3p": {"electrons_per_atom": 2.3, "centre_eV": -4.13, "lower_mark_eV": -7.7, "upper_mark_eV": -0.6}}, "states_at_the_fermi_level_per_eV_per_atom": 0.32, "mean_states_per_eV_per_atom_in_ranges_from_the_fermi_level": {"−1.5 to 0 eV": 0.33, "−0.3 to 0 eV": 0.36, "0 to 0.3 eV": 0.3, "0 to 1.5 eV": 0.26}, "shares_at_the_fermi_level_percent": {"Al 3p": 34, "Pd 4d": 31, "the rest": 35}, "states_at_the_fermi_level_per_eV_per_atom_of_its_element": {"Pd 4d": 0.2, "Al 3p": 0.32}}, "ground_state": {"method": "r²SCAN", "program": "our DFT code", "energy_above_hull_meV_per_atom": 3, "magnetic_order": "none"}, "notes_on_the_results": {"notes": ["Within 1.5 eV of the Fermi level the density of states, per eV and atom and averaged over about 0.1 eV, is highest (0.44) at −0.85 eV. It stays above half of that from −1.28 to +1.38 eV. Within 1.5 eV of the Fermi level it is lowest (0.15) at −1.45 eV."]}, "run_times": {"this_property": ["Our DFT code, r²SCAN single point with density of states (6 atoms, 576 k-points, 3,388-point k-mesh for the density of states): 25 s on 4 vCPUs (AMD EPYC)."]}}